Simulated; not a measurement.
{"formula": "RbTlAu2Se2", "space_group": "Amm2", "property": "Mössbauer parameters", "of": {"nucleus": "197Au"}, "method": {"name": "r²SCAN+rVV10", "program": "dft", "known_error": "Those of linear gold(I) were 11 to 38% too small, and those of square-planar gold(III) up to 1.9 mm/s off, most of all where the measured one is near zero."}, "notes": ["Spin–orbit coupling is left out, which can move the gradients at and beside Tl and Au. In our tests it moved some heavy elements' by next to nothing, and Bi's in Bi₂Se₃ by over half.", "The line was fitted to shifts from −1.47 to +2.45 mm/s, so one outside that range may be further off.", "The remaining notes are on the crystal's structure and ground state.", "The gap in r²SCAN+rVV10 is typically 20 to 30% too narrow, by our tests.", "With spin–orbit coupling a gap in r²SCAN+rVV10 is usually too narrow, so it needn't be nearer the real one than the gap without."], "structure": {"cell": {"a": 6.565, "b": 6.586, "c": 8.248}, "sites": [["Rb", "2a", 0, 0, 0], ["Tl", "2b", 0.5, 0, 0.293], ["Au", "4c", 0.2552, 0, 0.6193], ["Se", "2a", 0, 0, 0.4049], ["Se", "2b", 0.5, 0, 0.8423]], "relaxed_in": "r²SCAN+rVV10", "starting_structure": "a calculated one from the Open Quantum Materials Database"}, "values": {"sites": {"Au": {"isomer_shift_mm_per_s": null, "quadrupole_splitting_mm_per_s": -5.03, "Vzz_1e21_V_per_m2": -47.3, "asymmetry": 0.13, "Vzz_axis": "towards a neighbouring Se"}}}, "ground_state": {"method": "r²SCAN+rVV10", "program": "dft", "energy_above_hull_meV_per_atom": 22, "magnetic_order": "none"}, "notes_on_the_results": {"notes": ["The parameters are for atoms at rest. Velocities are for the γ ray of 77.3 keV. The splitting has the sign of eQVzz, for the ground level's tabulated quadrupole moment Q of +547 mb (Stone, IAEA, INDC(NDS)-0833, 2021).", "At Au the isomer shift comes out as +2.69 mm/s.", "By Löwdin's projections in the DFT code, Au's d orbitals hold 9.70 electrons, and dxy + dx²−y² − (dxz + dyz)/2 − dz² is +0.21, with z along the axis of Vzz. These counts move charge from anions to cations, so they compare only between sites with like neighbours, and to about 0.03 electron. A positive imbalance makes Vzz more positive, but uneven p orbitals, which aren't counted, often outweigh it.", "The isomer shift is against a source in Pt, from the density at the nucleus by a straight line that is fitted to the measured shifts of 12 sites. It misses those by nearly a fifth of their range, so the shift isn't given as a value."]}, "run_times": {"this_property": ["r²SCAN+rVV10 single point with electric field gradients (6 atoms, 192 k-points): 33 s on 4 vCPUs (Intel Xeon).", "r²SCAN+rVV10 single point (6 atoms, 192 k-points): 30 s on 4 vCPUs (Intel Xeon).", "Together these used 4.2 vCPU-minutes."]}}